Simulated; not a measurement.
{"formula": "Sc2O3", "space_group": "C2/m", "property": "point defect", "of": {"defect": "Mg on Sc's site", "site": ["Sc", "4i", 0.4689, 0, 0.184]}, "method": {"name": "r²SCAN supercell at one k-point, searched from several starting structures in PBEsol, relaxed in VASP, given its energies by single points in our DFT code, corrected for its size, and set against HSE06's band edges", "program": "VASP 6.6.1 for the supercells' structures, with our DFT code for their energies, our DFT code for the band edges and the permittivity, and pydefect 0.10.1 for the correction", "known_error": "Twenty-four acceptors' levels were 0.26 eV from measured ones on average, and mostly too deep, and localised holes were up to 0.8 eV too deep; formation energies were 0.5 eV off for Schottky and Frenkel pairs, nearly all in halides, and a like calculation of neutral oxygen vacancies was 0.8 eV off. All those tests but the oxygen vacancies' had VASP's energies for the supercells, and not our DFT code's. The cells weren't relaxed again in our DFT code, which would usually change the energies only slightly. A capture's relaxation and emission peak are more sensitive to that."}, "notes": ["The remaining notes are on the crystal's structure and ground state.", "The gap in r²SCAN is typically 20 to 30% too narrow, by our tests."], "caution": "Some of these results are doubtful; see the notes after them.", "structure": {"cell": {"a": 13.244, "b": 3.192, "c": 7.995, "beta": 100.61}, "sites": [["Sc", "4i", 0.1358, 0, 0.4867], ["Sc", "4i", 0.1917, 0, 0.1365], ["Sc", "4i", 0.4689, 0, 0.184], ["O", "2a", 0, 0, 0], ["O", "4i", 0.033, 0, 0.6586], ["O", "4i", 0.2907, 0, 0.3785], ["O", "4i", 0.3263, 0, 0.0349], ["O", "4i", 0.3741, 0, 0.7206]], "relaxed_in": "r²SCAN", "starting_structure": "a calculated one from the Open Quantum Materials Database"}, "values": {"host_band_gap_eV": 5.23, "stable_charges": null, "transition_levels": [{"charges": "+1/0", "above_valence_band_eV": null, "below_conduction_band_eV": null}, {"charges": "0/-1", "above_valence_band_eV": null, "below_conduction_band_eV": null}], "formation_energy_with_fermi_level_at_valence_band_top_eV": {"+1": null, "0": 1.74, "-1": 2.54}, "formation_energy_with_fermi_level_in_mid_gap_eV": -0.07, "growth_for_these_energies": {"favours_the_defect": "most", "chemical_potentials_from_elements_at_0_K_eV": {"Mg": -4.87, "Sc": -7.83}, "in_equilibrium_with": ["O₂ gas at 1000 K and 1 bar", "solid MgSc₂O₄ from Alexandria"]}, "unpaired_electrons": {"+1": null, "0": 1, "-1": 0}, "capture_of_a_carrier": {"charge_before": 0, "captures": "electron", "zero_phonon_line_eV": 4.43, "relaxation_energy_eV": 1.28, "mean_phonon_energy_meV": 61, "huang_rhys_factor": 21.0, "classical_barrier_to_nonradiative_capture_eV": 1.92, "emission_peak_if_radiative_eV": 3.14, "emission_width_at_300_K_eV": 0.72}}, "ground_state": {"method": "r²SCAN", "program": "our DFT code", "energy_above_hull_meV_per_atom": 66, "magnetic_order": "none"}, "notes_on_the_results": {"notes": ["Charges from +1 to −1 were calculated, in a supercell of 75 atoms whose images lie 9.5 Å apart. There, at one mean-value k-point, away from Γ, VASP relaxed eleven defect structures with PBEsol, and then, with r²SCAN, the best at each charge that the defect held. A relaxation stops, often at its first step in the second functional, once it is predicted to gain under 4 meV more in the first or 8 meV in the second, and that gain is counted. One that runs out of steps may have up to 50 meV left. The size correction (after Kumagai and Oba) uses a static permittivity of 22 to 26 by axis. Of three sites it is on the one that is lowest at a charge of −1, by 0.12 and 0.24 eV in PBEsol. Its other charges were started only there, and on another site its levels may differ.", "Aligned by the mean electrostatic potential, HSE06's valence-band top lies 0.66 eV below r²SCAN's, and its conduction-band bottom 0.50 eV above r²SCAN's, whose gap is 4.06 eV with the supercell's settings. Unless it is said below, a deep level stays put while those edges move, so its depth changes by that edge's shift.", "The formation energies and levels are from single points in our DFT code with r²SCAN, at the same k-point, on the structures that VASP relaxed: the perfect cell's and the defect's at charges of +1 and −1, and also as the trapped hole distorts it. The elements' energies are our DFT code's too, as the chemical potentials are. The structures, the spins, the orbitals that decide which states count and the relaxation that follows a capture are VASP's. So are r²SCAN's own gap and band edges above, and the energy by which the perfect crystal traps a carrier, which therefore compares only roughly with the energies here.", "The level (+1/0) isn't settled, since if the localised hole comes out too deep, it comes out too near the valence band. At the level (0/−1) the hole is localised on a pair of O that were 2.52 Å apart. Its energy is taken from the orbital that it empties, in the distorted cell with that orbital filled, since r²SCAN would spread it out, and moves with the valence-band top from r²SCAN to HSE06.", "At a charge of −1, it has 6 O at 2.01 to 2.31 Å, where Sc had 6 O at 2.04 to 2.26 Å. At a charge of +1, it has 5 O at 1.90 to 2.06 Å, where Sc had 6 O at 2.04 to 2.26 Å (of which 1 O is now 2.50 Å away), and lies 0.3 Å off the site, and two O have formed a bond of 1.54 Å. At a charge of 0 the defect has the localised hole. It is shared by two O, which close from 2.52 to 2.30 Å and hold 54% and 25% of its orbital.", "At a charge of 0 the defect can capture an electron from the conduction-band bottom, which frees 4.43 eV. The atoms then move, by 2.2 amu^½ Å in mass-weighted distance, and give 1.28 eV to phonons, so the emission peaks at 3.14 eV. Of that relaxation, 0.35 eV is the correction for the cell's size, mostly for the ions' polarisation beyond it. The motion and its forces are only those within the cell. By the forces that set off that motion, the phonons' mean energy is 61 meV, and so the Huang–Rhys factor is 21. That makes the band 0.66 eV wide at half its height in the cold, and 0.72 eV at 300 K. The two states' parabolas cross 1.9 eV up, which is the classical barrier to capture without light. Any error in HSE06's gap passes into these energies. Stiff modes rule the phonons' mean energy, so the Huang–Rhys factor is a lower bound. The electron is taken from its band's edge, though by this method it first traps itself in this crystal, by perhaps 0.24 eV, which would lower the zero-phonon line by as much. In our tests in GaN, this method's emission peaks were 0.15 to 0.9 eV too low.", "By this method a hole also traps itself in the perfect crystal, by 0.45 eV, so no more than the rest of its depth binds it to the defect.", "O₂ is taken as no richer than at 1000 K and 1 bar, and all else is at 0 K. With the Fermi level less than 2.69 eV below the conduction-band bottom its energy is below zero, so it would form until it had pushed the Fermi level back.", "The charge 0 is stable by only 0.20 eV, which is within this method's error, so it may not be stable at all. This Mg has no valence electron left to give once the defect's charge is −1, so at +1 the further holes are on the host's atoms. Only the nearest neighbours are listed, so longer bonds may be left out. HSE06 often makes so wide a gap too narrow, by a few tenths of an eV or, in the widest, by over 2 eV, so levels may lie further from one edge or both than is given, and one just inside the true gap may be missed. The edges' error also passes into the formation energies of charged states, and of those with a shallow or localised carrier.", "With two or more holes, this defect may have a lower structure than the search found, since two O atoms can then bond, and not every pair was tried. So the values that this is likeliest to change aren't given, and the others are for the structures that were found.", "The remaining notes are on the crystal's structure and ground state.", "The crystal lies 66 meV per atom above another structure of this formula, a measured one (COD 4501808) in space group Ia-3."]}, "run_times": {"this_property": ["Our DFT code, r²SCAN single point, 5 runs: from 5 s (15 atoms, 60 k-points) to 41 s (75 atoms, 1 k-point, charged cell) on 4 vCPUs (Intel Xeon), summing to 2.4 min.", "Our DFT code, HSE06 single point with band energies (15 atoms, 36 k-points, bands at 4 k-points): 59 s on 16 vCPUs (AMD EPYC).", "Our DFT code, r²SCAN single point with band energies (15 atoms, 144 k-points, bands at 4 k-points): 13 s on 4 vCPUs (Intel Xeon 6975P-C).", "Our DFT code, r²SCAN DFPT Γ-point phonons, permittivity and Born charges with their ground state (15 atoms, 60 k-points, further k-points of its own for the field's response): 23 s on 16 vCPUs (AMD EPYC).", "pydefect, finite-size charge corrections, 20 runs: 2 to 4 s each on 4 vCPUs, summing to 46 s.", "Our DFT code, r²SCAN single point with band energies (15 atoms, 144 k-points, bands at 15 k-points): 15 s on 4 vCPUs (Intel Xeon).", "Its runs, timed or not, include those on the perfect crystal, and any on an element, but not those behind its hull of competing phases."]}}